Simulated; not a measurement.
{"formula": "BaMgH4", "space_group": "Cmcm", "property": "band gap under pressure", "method": {"name": "r²SCAN, from cells of slightly less and more volume with the shape and atoms relaxed, at 0 K", "program": "dft", "known_error": "In our tests of r²SCAN on nine mostly stiff crystals without moments, the gap's dE/d ln V was on average 1.0 eV from the measured one and its dE/dP 7 meV per GPa, though a soft crystal's error per GPa can be many times that."}, "notes": ["The remaining notes are on the crystal's structure and ground state.", "The gap in r²SCAN is typically 20 to 30% too narrow, by our tests."], "structure": {"cell": {"a": 4.17, "b": 13.681, "c": 5.68}, "sites": [["Ba", "4c", 0, 0.3629, 0.25], ["Mg", "4c", 0, 0.0961, 0.25], ["H", "4a", 0, 0, 0], ["H", "4c", 0, 0.5836, 0.25], ["H", "8f", 0, 0.1891, 0.0083]], "relaxed_in": "r²SCAN", "starting_structure": "a calculated one from the Materials Project"}, "values": {"gap_slope_with_pressure_meV_per_GPa": -34.7, "gap_slope_with_log_volume_eV": 1.27, "least_direct_gap_slope_with_log_volume_eV": 1.45, "hydrostatic_bulk_modulus_GPa": 36.6}, "ground_state": {"method": "r²SCAN", "program": "dft", "energy_above_hull_meV_per_atom": 5, "band_gap_eV": 2.82, "magnetic_order": "none"}, "notes_on_the_results": {"notes": ["With 2% less and more volume (steps of 0.02 in ln V), and the shape and atoms relaxed, the pressure changes by +0.76 and −0.70 GPa, which is a bulk modulus of 36.6 GPa. Each 1% of volume changes a by 0.34%, b by 0.42% and c by 0.24%.", "The r²SCAN gap changes by −26 meV when squeezed and by +25 meV when stretched, so dE/d ln V is 1.27 eV and dE/dP is −34.7 meV per GPa.", "The least direct gap changes by −30 meV when squeezed and by +28 meV when stretched, so its dE/d ln V is 1.45 eV and its dE/dP is −39.7 meV per GPa."]}, "run_times": {"this_property": ["r²SCAN relaxation in a fixed cell, 6 runs (12 atoms, 240 k-points): from 8 s (1 step) to 16 s (5 steps) on 16 vCPUs (AMD EPYC), summing to 63 s.", "r²SCAN single point with band energies, 3 runs (12 atoms, 72 k-points): from 10 s (bands at 52 k-points) to 11 s (bands at 67 k-points) on 4 vCPUs (AMD EPYC), summing to 31 s.", "Together these used 19 vCPU-minutes."]}}